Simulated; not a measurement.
{"formula": "CaCu2S2", "space_group": "Pnma", "property": "orbital make-up of the electronic states", "method": {"name": "r²SCAN, with Löwdin's projections of the states", "program": "our DFT code", "known_error": "In our tests on 61 crystals, our DFT code and VASP agreed within 0.05 eV on a centre and 1 point on a share nine times in ten, but another choice of orbitals often changes a share by 10 to 60% of itself, and typically moves a centre by 0.1 eV, or by 0.3 for an early metal's d and 0.7 for a metal's p."}, "notes": ["Our DFT code projects the states on free atoms' orbitals, made orthogonal by Löwdin's method, and our own script averages over energy, so counts and shares are approximate.", "A shell's centre is the mean energy of the middle 80% of its filled states, over all its element's atoms, and its marks are the means around their 10% and 90% points. Its count includes its share of the bonds, so a formally empty shell has one too.", "Energies are from the valence-band top, and states are counted down to −12 eV, or −17 for S 3p. A shell may have gaps between its marks, so its centre is a mean and needn't be a level. Weight in a distant band can pull a mark far out, and the centre too.", "The shares of the highest filled and the lowest empty state are means over any states that are degenerate with them. Those within 0.3 eV can differ, since a flatter band nearby can outweigh that state.", "The empty d shell of Ca is projected on for the shares, and not for the counts.", "The d shell of Ca is wide enough to take in part of the neighbours' states, so its weight in the filled states can be too high.", "The remaining notes are on the crystal's structure and ground state.", "r²SCAN puts Cu's and Ag's filled d levels too high, so such a compound's gap is typically 0.6 to 1.1 eV too narrow, and can close."], "caution": "Some of these results are doubtful; see the notes after them.", "structure": {"cell": {"a": 9.216, "b": 3.796, "c": 9.694}, "sites": [["Ca", "4c", 0.2432, 0.25, 0.1889], ["Cu", "4c", 0.4302, 0.25, 0.4482], ["Cu", "4c", 0.4441, 0.25, 0.9131], ["S", "4c", 0.0166, 0.25, 0.8149], ["S", "4c", 0.1812, 0.25, 0.4772]], "relaxed_in": "r²SCAN", "starting_structure": "a guess, made by putting other elements into another crystal's structure, and relaxing or resizing it with learned potentials"}, "values": {"filled_shells": {"Cu 3d": {"electrons_per_atom": 9.8, "centre_eV": -2.61, "lower_mark_eV": -4.6, "upper_mark_eV": -1.3}, "S 3p": {"electrons_per_atom": 5.2, "centre_eV": -4.35, "lower_mark_eV": -6.4, "upper_mark_eV": -1.1}}, "shares_within_0.3_eV_of_the_valence_band_top_percent": {"S 3p": 48, "Cu 3d": 47, "Ca 3d": 3, "the rest": 2}, "shares_within_0.3_eV_of_the_conduction_band_bottom_percent": {"Ca 3d": 37, "S 3p": 11, "Cu 3d": 4, "the rest": 48}, "shares_of_the_highest_filled_state_percent": {"S 3p": 52, "Cu 3d": 45, "Ca 3d": 2, "the rest": 1}, "shares_of_the_lowest_empty_state_percent": {"S 3p": 9, "Ca 3d": 6, "Cu 3d": 3, "the rest": 81}}, "ground_state": {"method": "r²SCAN", "program": "our DFT code", "energy_above_hull_meV_per_atom": 56, "magnetic_order": "none"}, "notes_on_the_results": {"notes": ["The rest of the states lies in shells that aren't named, such as most elements' outer s, or in no orbital, as between the atoms. At the conduction-band bottom it is so large that the named shells are a poor description. Most metals' empty p shells aren't projected on, so their neighbours' counts and shares take in part of that weight.", "The remaining notes are on the crystal's structure and ground state.", "Another structure of this formula, a measured one (COD 4001658) in space group P-3m1, lies 39 meV per atom below the crystal."]}, "run_times": {"this_property": ["Our DFT code, r²SCAN single point with density of states, 2 runs (20 atoms, 63 k-points, 540-point k-mesh for the density of states): 65 to 68 s each on 16 vCPUs (Intel Xeon).", "Of these, the runs added for the analysis of the shells (methods run: r²SCAN) used 18 vCPU-minutes.", "Of these, the runs added for the analysis of the band edges (methods run: r²SCAN) used 17 vCPU-minutes.", "A calculation may also rest on runs that weren't added for it."]}}